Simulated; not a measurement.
{"formula": "PbTi(PO4)2", "space_group": "C2/c", "property": "band gap", "method": {"name": "HSE06, without phonons or spin–orbit coupling, but for the values that name the coupling", "program": "dft"}, "notes": ["HSE06's band edges were sought on its k-mesh, at points where the ground state's bands lie at or near their edges, and where its own levels pointed to a narrower gap. So a place that symmetry doesn't fix is usually taken from those bands, and is only rough.", "The change that spin–orbit coupling makes to the gap is from HSE06 made self-consistent with it.", "Coordinates of k are in the reciprocal axes of the conventional cell."], "values": {"band_gap_eV": 4.24, "gap_type": "indirect, but nearly direct", "valence_top_at": "near k = (0, 0.38, 0)", "conduction_bottom_at": "Γ", "least_direct_gap_eV": 4.25, "least_direct_gap_at": "zone-boundary point k = (1, 0, 0)", "band_gap_with_spin_orbit_eV": 4.22, "least_direct_gap_with_spin_orbit_eV": 4.23}, "structure": {"cell": {"a": 16.72, "b": 5.18, "c": 8.249, "beta": 116.22}, "sites": [["Pb", "4e", 0, 0.662, 0.25], ["Ti", "4c", 0.25, 0.25, 0], ["P", "8f", 0.1441, 0.2374, 0.2585], ["O", "8f", 0.0505, 0.2923, 0.1137], ["O", "8f", 0.1478, 0.0247, 0.8511], ["O", "8f", 0.169, 0.4551, 0.4025], ["O", "8f", 0.2142, 0.2313, 0.1865]], "relaxed_in": "r²SCAN", "starting_structure": "a calculated one from the Materials Project"}, "ground_state": {"method": "r²SCAN", "program": "dft", "energy_above_hull_meV_per_atom": 0, "band_gap_eV": 3.08, "band_gap_with_spin_orbit_eV": 3.07, "magnetic_order": "none"}, "notes_on_the_results": {"on_the_method": {"known_error": "In our tests on 35 oxides of early transition metals to which it gave over 4 eV, HSE06's gap was always wider than the measured one, mostly an edge of absorption, by 1.0 eV on average."}}, "run_times": {"this_property": ["HSE06 single point with band energies, 2 runs (24 atoms, 16 k-points): 21 s (bands at 1 k-point) and 23 s (bands at 4 k-points) on 16 vCPUs (AMD EPYC).", "HSE06+SOC single point with band energies (24 atoms, 16 k-points, bands at 1 k-point): 96 s on 32 vCPUs (AMD EPYC).", "Together these used 63 vCPU-minutes."]}}